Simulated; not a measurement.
{"formula": "Ti9C4O2", "space_group": "P-3c1", "property": "orbital make-up of the electronic states", "method": {"name": "r²SCAN, with Löwdin's projections of the states", "program": "our DFT code", "known_error": "In our tests on 61 crystals, our DFT code and VASP agreed within 0.05 eV on a centre and 1 point on a share nine times in ten, but another choice of orbitals often changes a share by 10 to 60% of itself, and typically moves a centre by 0.1 eV, or by 0.3 for an early metal's d and 0.7 for a metal's p."}, "notes": ["Our DFT code projects the states on free atoms' orbitals, made orthogonal by Löwdin's method, and our own script averages over energy, so counts and shares are approximate.", "A shell's centre is the mean energy of the middle 80% of its filled states, over all its element's atoms, and its marks are the means around their 10% and 90% points. Its count includes its share of the bonds, so a formally empty shell has one too.", "What a shell has below the lowest energy that is counted, as in the 2s bands of N, O and F, is left out, so its count can be short.", "Energies are from the Fermi level, and states are counted down to −12 eV. A shell may have gaps between its marks, so its centre is a mean and needn't be a level. Weight in a distant band can pull a mark far out, and the centre too.", "Densities of states are of both spins, and are converged to about 5%, except beside narrow peaks and in dips. Those at the Fermi level are averaged over about 0.1 eV, so beside a steep edge they take in its tail.", "The rest of the states lies in shells that aren't named, such as most elements' outer s, or in no orbital, as between the atoms. Most metals' empty p shells aren't projected on, so their neighbours' counts and shares take in part of that weight."], "caution": "The crystal's structure or ground state is in some doubt; see the notes after the results.", "values": {"filled_shells": {"Ti 3d": {"electrons_per_atom": 2.8, "centre_eV": -2.19, "lower_mark_eV": -6.9, "upper_mark_eV": -0.2}, "C 2p": {"electrons_per_atom": 3.4, "centre_eV": -3.51, "lower_mark_eV": -4.8, "upper_mark_eV": -2.2}, "O 2p": {"electrons_per_atom": 4.9, "centre_eV": -7.08, "lower_mark_eV": -7.8, "upper_mark_eV": -5.5}}, "states_at_the_fermi_level_per_eV_per_atom": 0.69, "mean_states_per_eV_per_atom_in_ranges_from_the_fermi_level": {"−1.5 to 0 eV": 0.67, "−0.3 to 0 eV": 0.79, "0 to 0.3 eV": 0.48, "0 to 1.5 eV": 0.48}, "shares_at_the_fermi_level_percent": {"Ti 3d": 87, "C 2p": 4, "O 2p": 1, "the rest": 7}, "states_at_the_fermi_level_per_eV_per_atom_of_its_element": {"Ti 3d": 1.0, "C 2p": 0.11, "O 2p": 0.073}}, "structure": {"cell": {"a": 5.249, "c": 14.631}, "sites": [["Ti", "6f", 0.3246, 0, 0.25], ["Ti", "12g", 0.0118, 0.3434, 0.5821], ["C", "4d", "1/3", "2/3", 0.1746], ["C", "4d", "1/3", "2/3", 0.4928], ["O", "4c", 0, 0, 0.1623]], "relaxed_in": "r²SCAN", "starting_structure": "a calculated one from the Alexandria database"}, "ground_state": {"method": "r²SCAN", "program": "our DFT code", "energy_above_hull_meV_per_atom": 91, "magnetic_order": "ferromagnetic", "kind_of_order_is_decided_in_this_method": false}, "notes_on_the_results": {"notes": ["Within 1.5 eV of the Fermi level the density of states, per eV and atom and averaged over about 0.1 eV, is highest (0.90) at −1.05 eV. It stays above half of that from −1.43 to +0.18 eV. Within 1.5 eV of the Fermi level it is lowest (0.34) at the lower end of that range.", "The remaining notes are on the crystal's structure and ground state.", "The magnetic order is undecided, since the lowest states are too close to rank with confidence. DFT often gives a metal weak moments that the real one lacks, so this one's may not be real."]}, "run_times": {"this_property": ["Our DFT code, r²SCAN single point with density of states, 3 runs (30 atoms, 1,125-point k-mesh for the density of states, spin-polarised): from 3.0 min (192 k-points) to 4.5 min (576 k-points) on 16 vCPUs, summing to 11 min."]}}